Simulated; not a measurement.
{"formula": "NbV3O10", "space_group": "P-4m2", "property": "Seebeck coefficient against doping and temperature", "of": {"carriers": "electrons"}, "method": {"name": "Boltzmann equation at a constant relaxation time, on HSE06's bands with spin–orbit coupling, as our own script fitted them to its levels and r²SCAN's", "program": "The DFT code and BoltzTraP2 26.3.1", "known_error": "In our only tests with gaps over 1 eV in r²SCAN, on three oxides and TiCoSb, whose gaps reach 2.2 eV, it fell short of all 14 measured coefficients, typically by a third."}, "notes": ["BoltzTraP2 interpolated the bands from 88 k-points that symmetry leaves distinct, and misses further points near the edges by about 1 meV.", "Each mass is that of one parabolic band with as many electrons and the same conductivity or Seebeck coefficient.", "While one sign of carrier conducts, the coefficient depends on how the relaxation time changes with energy, and not on its length. The second set of values has scattering in proportion to the density of states, which in doped crystals missed measurements by more, nearly always falling short, and sometimes had the wrong sign.", "The highest power factor is sought among the dopings of 10¹⁷ to 10²¹ per cm³ that give the coefficient the carriers' own sign, and leave the Fermi level within 0.5 eV of the gap.", "Doping only moves the Fermi level in the static crystal's bands, which is crude at 10²¹ per cm³. Phonon drag and polarons are left out, and whether the crystal can be so doped or so heated isn't calculated.", "The remaining notes are on the crystal's structure and ground state.", "The gap in r²SCAN+rVV10 is typically 20 to 30% too narrow, by our tests."], "caution": "Some of these results are doubtful; see the notes after them.", "structure": {"cell": {"a": 6.606, "c": 4.111}, "sites": [["Nb", "1a", 0, 0, 0], ["V", "1b", 0.5, 0.5, 0], ["V", "2g", 0, 0.5, 0.1527], ["O", "2g", 0, 0.5, 0.7663], ["O", "4j", 0.2278, 0, 0.7417], ["O", "4k", 0.2836, 0.5, 0.2299]], "relaxed_in": "r²SCAN+rVV10", "starting_structure": "a calculated one from the Materials Project"}, "values": {"net_doping_per_cm3": [1e+18, 1e+19, 1e+20, 1e+21], "seebeck_coefficient_microvolt_per_K": {"300 K": [-648, -450, -252, -70], "600 K": [-708, -510, -311, -117], "900 K": [-742, -544, -345, -149]}, "seebeck_coefficient_with_scattering_by_density_of_states_microvolt_per_K": {"300 K": [-636, -438, -242, -63], "600 K": [-697, -498, -300, -105], "900 K": [-728, -529, -331, -132]}, "seebeck_coefficient_by_axis_microvolt_per_K": {"a": {"300 K": [-648, -450, -252, -70], "600 K": [-708, -510, -311, -117], "900 K": [-742, -543, -345, -148]}, "c": {"300 K": [-628, -431, -240, -92], "600 K": [-737, -539, -344, -171], "900 K": [-814, -616, -419, -236]}}, "conductivity_over_relaxation_time_1e18_per_ohm_m_s": {"300 K": [0.019, 0.19, 1.8, 17], "600 K": [0.018, 0.18, 1.8, 17], "900 K": [0.017, 0.17, 1.6, 16]}, "conductivity_over_relaxation_time_by_axis_1e18_per_ohm_m_s": {"a": {"300 K": [0.028, 0.28, 2.8, 26], "600 K": [0.026, 0.26, 2.6, 25], "900 K": [0.025, 0.25, 2.5, 23]}, "c": {"300 K": [7.7e-05, 0.00076, 0.0072, 0.069], "600 K": [7.4e-05, 0.00074, 0.0074, 0.082], "900 K": [8.8e-05, 0.00088, 0.0089, 0.1]}}, "fermi_level_above_the_conduction_band_bottom_eV": {"300 K": [-0.14, -0.08, -0.01, 0.1], "600 K": [-0.32, -0.2, -0.08, 0.09], "900 K": [-0.52, -0.34, -0.15, 0.07]}, "conductivity_mass_in_electron_masses": {"300 K": [1.5, 1.5, 1.5, 1.6], "600 K": [1.6, 1.6, 1.6, 1.7], "900 K": [1.7, 1.7, 1.7, 1.8]}, "seebeck_mass_in_electron_masses": {"300 K": [3.3, 3.3, 3.2, 2.4], "600 K": [2.6, 2.6, 2.6, 2.2], "900 K": [2.3, 2.3, 2.3, 2.0]}, "highest_power_factor_over_relaxation_time_1e10_W_per_m_K2_s": {"300 K": 14, "600 K": 26, "900 K": 35}, "doping_at_that_power_factor_per_cm3": {"300 K": 3e+20, "600 K": 5e+20, "900 K": 7e+20}, "seebeck_coefficient_at_that_power_factor_microvolt_per_K": {"300 K": -168, "600 K": -174, "900 K": -178}, "gap_of_these_bands_eV": 2.61}, "ground_state": {"method": "r²SCAN+rVV10", "program": "dft", "energy_above_hull_meV_per_atom": 98, "magnetic_order": "none"}, "notes_on_the_results": {"notes": ["The bands are r²SCAN's, corrected by a fit to HSE06's own levels at 39 k-points. Near the edges the fit misses a point that is left out of it by about 2 meV, on average.", "The bands have a gap of 2.61 eV, against a gap of 1.52 eV in r²SCAN with spin–orbit coupling.", "Within 0.3 eV of their bottom, the conduction bands have minima at Γ (one valley).", "The values without an axis are for grains of all orientations side by side. It can conduct under 5% as well along c as it does at best, so the coefficient there is of little use."]}, "run_times": {"this_property": ["r²SCAN single point, 2 runs (14 atoms): 7 s (48 k-points) and 15 s (192 k-points) on 4 vCPUs (AMD EPYC).", "r²SCAN single point with band energies, 2 runs (14 atoms, 48 k-points): 9 s (bands at 3 k-points) and 16 s (bands at 60 k-points) on 4 vCPUs (AMD EPYC).", "r²SCAN+SOC single point with band energies, 4 runs (14 atoms, 48 k-points): from 10 s (bands at 9 k-points) to 29 s (bands at 67 k-points) on 16 vCPUs (AMD EPYC), summing to 67 s.", "Gaussian-process model of a hybrid's correction to the bands, 3 runs: 2 s each on 4 vCPUs (AMD EPYC), summing to 6 s.", "HSE06+SOC single point with band energies, 2 runs (14 atoms, 36 k-points, light settings): 1.8 min (bands at 12 k-points) and 2.5 min (bands at 18 k-points) on 16 vCPUs (AMD EPYC).", "BoltzTraP2, band interpolation and Boltzmann transport (14 atoms, 20 bands, 88 irreducible k-points): 6 s on 4 vCPUs (AMD EPYC).", "BoltzTraP2, band interpolation and search for valleys (14 atoms, 20 bands, 88 irreducible k-points): 2 s on 4 vCPUs (AMD EPYC).", "Together these used 90 vCPU-minutes."]}}